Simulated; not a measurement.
{"formula": "BaMgF4", "space_group": "Cmc2_1", "property": "the electronic and static permittivities, Born charges and optical vibrations at Γ", "method": {"name": "the dielectric response, starting from the crystal as relaxed in revPBE", "program": "our DFT code", "run_in": "revPBE", "as_run": ["Our DFT code calculated the response to a field and the vibrations at Γ by perturbation theory in revPBE, for the relaxed crystal."], "by_quantity": ["birefringence: revPBE, of the electrons alone, at long wavelengths; in size", "refractive index: revPBE, of the electrons alone, at long wavelengths"], "in_general": "Perturbation theory gives the electronic permittivity and, except in most magnets, the Born charges. Where it can't take the ground state's functional, another stands in. Harmonic vibrations give the ions' part. Against measurements, r²SCAN's electronic permittivity was typically 5% off (HSE06's 2%), at worst 31% high or 66% low, and the top frequency 3%. Across 120 crystals, r²SCAN's static permittivity was typically 4% off below 20, and 21% above. Our DFT code gives the electrons' response and force constants. A repeat uses VASP. Our own scripts take slopes where runs give only forces or Berry phases, impose symmetry and sum rules, find the modes, and apply Gonze and Lee's formulas."}, "notes": ["Our DFT code calculated the response to a field and the vibrations at Γ by perturbation theory in revPBE, for the relaxed crystal."], "structure": {"cell": {"a": 4.187, "b": 15.26, "c": 5.992}, "sites": [["Ba", "4a", 0, 0.1526, 0], ["Mg", "4a", 0, 0.4175, 0.045], ["F", "4a", 0, 0.0802, 0.5632], ["F", "4a", 0, 0.3048, 0.2305], ["F", "4a", 0, 0.3422, 0.7724], ["F", "4a", 0, 0.4716, 0.3655]], "relaxed_in": "revPBE", "starting_structure": "a measured one from the Crystallography Open Database"}, "values": {"electronic_permittivity": 2.22, "static_permittivity": 13.7, "refractive_index": 1.488, "birefringence": 0.037, "lowest_optical_vibration_at_Γ_in_cm⁻¹": 44, "highest_vibration_at_Γ_without_the_longitudinal_shift_in_cm⁻¹": 444, "highest_vibration_at_Γ_with_the_longitudinal_shift_in_cm⁻¹": 499}, "notes_on_the_results": {"notes": ["Electronic permittivity ε∞, with the ions held: 2.26 along a, 2.15 along b and 2.23 along c, with a mean of 2.22. Well below the gap and above the vibrations, the mean gives a refractive index of 1.488, and the birefringence is 0.037.", "Born charges in e, as means over directions: Ba +2.60 (principal values +2.26, +2.70 and +2.85), Mg +2.04, F1 −1.13 (principal values −1.33, −1.18 and −0.87), F2 −1.21 (principal values −1.40, −1.20 and −1.02), F3 −1.19 (principal values −1.33, −1.31 and −0.95), F4 −1.12. For a shift and a field along c they are +2.62, +2.11, −1.13, −1.19, −1.32 and −1.09.", "Static permittivity, with the ions free and the cell held: 9.68 along a, 21.7 along b and 9.60 along c, with a mean of 13.7. Of the 11.4 that the ions add to the mean, 5.02 comes from the vibration at 44 cm⁻¹ (kinetic energy 53% Ba and 43% F), 1.17 from that at 112 cm⁻¹ (51% F, 34% Ba and 14% Mg) and 1.13 from that at 138 cm⁻¹ (63% F and 28% Ba). The polar vibrations' mean frequency, weighted by what each adds and taken over inverse squares, is 62 cm⁻¹.", "Optical vibrations at Γ, without the longitudinal shift, run from 44 to 444 cm⁻¹, and number 33. The lowest one's kinetic energy is 53% Ba and 43% F, and the highest one's 68% F and 32% Mg. With the field that a long polar wave brings, the highest frequency in any direction is 499 cm⁻¹, and that vibration's kinetic energy is 52% Mg and 48% F."]}, "run_times": {"this_calculation": ["Our DFT code, revPBE DFPT Γ-point phonons, permittivity and Born charges with their ground state (12 atoms, 48 k-points): 40 s on 16 vCPUs (AMD EPYC)."]}}